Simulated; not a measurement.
{"title": "Ti dissolved in Mo₃Al", "series": ["Guests in Mo₃Al, on the Al site", "Guests in Mo₃Al, on the Mo site", "Ti in intermetallic compounds, on a host atom's site"], "method": "Plane-wave PAW DFT in our DFT code, in a neutral periodic cell of the ideal crystal, of fixed size, at 0 K, with no zero-point energy or spin–orbit coupling. The learned potential PET-MAD-S 1.6 proposed starting structures, and gives none of the values. r²SCAN relaxed them with quicker settings: a 2×2×2 k-mesh, a smearing of 0.2 eV, coarser grids, larger cores for a host's late metals, and plane waves that fade out around 390 eV. r²SCAN's energies are single points at those structures, on a 5×5×5 mesh (interpolated from a coarser one) with that cutoff at 450 eV and a search for lower electronic and magnetic states, and are extrapolated from a smearing of 0.1 eV to none. PBEsol, RPBE and optB86b-vdW gave single points on the coarse mesh, with spin only where r²SCAN has moments and with those structures stretched to each one's own lattice, and take r²SCAN's correction for the mesh.", "definitions": "A solution energy is that of putting one guest atom in the crystal, and is positive where that costs energy. The guest comes from hexagonal close-packed Ti. A removed host atom goes to a reservoir at either of two limits. Each is where the host meets that pure element (body-centred cubic Mo; face-centred cubic Al) or, if that comes first, where the other element's vacancies cost nothing. Each method has its own limits, which are named as in r²SCAN. These are outer bounds, which ignore antisites, the host's other compounds and any that the guest would form. A relaxation volume is by how much the defect would swell a free crystal, from the cell's pressure. The strain energy is roughly what that swelling would take off the solution energy, and hasn't been taken off. A route's highest saddle includes the making of any vacancy, and so is its activation energy in equilibrium, along its easiest direction. Routes and sites that aren't listed aren't compared, and may be lower.", "known_errors": "These solution energies haven't been checked against measurements. In compounds, activation energies were on average 51% off the measured ones, and 9 of 10 were too high. That misses our mark for the values. In tests, a final mesh 1.6 times as dense moved 9 solution energies by 0.03 eV on average (0.9% of their size, and 0.06 eV at most). Cells of twice the size moved 15 solution energies by 0.05 eV on average (1.4% of their size, and 0.19 eV at most). VASP in our DFT code's place moved 9 solution energies by 0.01 eV on average (0.3% of their size, and 0.03 eV at most).", "doubts": ["Some of these results are doubtful; see the notes after them."], "host": {"name": "Mo₃Al", "structure": "Cr₃Si type (A15)", "space_group": "Pm-3n (223)", "r²SCAN lattice constants, Å": [4.947, 4.947, 4.947], "r²SCAN bulk modulus, GPa": 235, "supercell": "128 sites, at least 13.99 Å from their images", "formation energy, eV per atom": {"r²SCAN": -0.26, "PBEsol": -0.24, "RPBE": -0.23, "optB86b-vdW": -0.23}, "r²SCAN mean Bader charges, e": {"Mo": -0.39, "Al": 1.18}, "r²SCAN chemical potentials, in eV from the pure elements'": {"Mo-rich": {"Mo": 0.0, "Al": -1.03}, "Al-rich": {"Mo": -0.34, "Al": 0.0}}}, "sites": {"on the Mo site": {"solution energy, eV": {"against pure Mo": {"r²SCAN": -0.42, "PBEsol": -0.4, "RPBE": -0.36, "optB86b-vdW": -0.42}, "Mo-rich": {"r²SCAN": -0.42, "PBEsol": -0.4, "RPBE": -0.36, "optB86b-vdW": -0.42}, "Al-rich": {"r²SCAN": -0.77, "PBEsol": -0.72, "RPBE": -0.66, "optB86b-vdW": -0.72}}, "agreement": "r²SCAN, PBEsol, RPBE and optB86b-vdW put its value against pure Mo from -0.42 to -0.36 eV, a spread of 14% of r²SCAN's value.", "in r²SCAN": {"guest's nearest atoms' distances, Å": {"Mo": [2.47, 2.48, 3.03, 3.03, 3.03, 3.03, 3.03, 3.03, 3.03, 3.04], "Al": [2.76, 2.76, 2.76, 2.76]}, "guest's Bader charge, e": 1.14, "guest's Bader volume, Å³": 10.1, "guest's moment, μB": 0.0, "relaxation volume, Å³": 0.7, "those distances in the perfect crystal, Å": {"Mo": [2.47, 2.47, 3.03, 3.03, 3.03, 3.03, 3.03, 3.03, 3.03, 3.03], "Al": [2.77, 2.77, 2.77, 2.77]}, "guest's distance from the site, Å": 0.0, "largest move of a host atom, Å": 0.01, "strain energy of the fixed cell, eV": 0.0, "atoms around the guest (x y z from it, Å)": "Mo -2.47 0.00 0.00; Mo 2.48 0.00 0.00; Al -1.23 0.00 -2.47; Al 1.23 2.47 0.00; Al -1.23 0.00 2.47; Al 1.23 -2.47 0.00; Mo -1.24 -2.48 1.24; Mo -1.24 2.48 -1.24; Mo 1.24 1.24 -2.48; Mo -1.24 2.48 1.24; Mo -1.24 -2.48 -1.24; Mo 1.24 -1.24 2.48; Mo 1.24 -1.24 -2.48; Mo 1.24 1.24 2.48"}}, "on the Al site": {"solution energy, eV": {"against pure Al": {"r²SCAN": 0.91, "PBEsol": 0.83, "RPBE": 0.83, "optB86b-vdW": 0.78}, "Mo-rich": {"r²SCAN": -0.12, "PBEsol": -0.13, "RPBE": -0.1, "optB86b-vdW": -0.14}, "Al-rich": {"r²SCAN": 0.91, "PBEsol": 0.83, "RPBE": 0.83, "optB86b-vdW": 0.78}}, "agreement": "r²SCAN, PBEsol, RPBE and optB86b-vdW put its value against pure Al from 0.78 to 0.91 eV, a spread of 14% of r²SCAN's value.", "in r²SCAN": {"guest's nearest atoms' distances, Å": {"Mo": [2.78, 2.78, 2.78, 2.78, 2.78, 2.78, 2.78, 2.78, 2.78, 2.78, 2.78, 2.78]}, "guest's Bader charge, e": 1.21, "guest's Bader volume, Å³": 9.6, "guest's moment, μB": 0.0, "relaxation volume, Å³": 2.9, "those distances in the perfect crystal, Å": {"Mo": [2.77, 2.77, 2.77, 2.77, 2.77, 2.77, 2.77, 2.77, 2.77, 2.77, 2.77, 2.77]}, "guest's distance from the site, Å": 0.0, "largest move of a host atom, Å": 0.02, "strain energy of the fixed cell, eV": 0.0, "atoms around the guest (x y z from it, Å)": "Mo 0.00 -2.49 1.23; Mo 2.49 -1.23 0.00; Mo 0.00 2.49 -1.23; Mo 1.23 0.00 -2.49; Mo -1.23 0.00 2.49; Mo -2.49 1.23 0.00; Mo -2.49 -1.23 0.00; Mo 0.00 -2.49 -1.23; Mo -1.23 0.00 -2.49; Mo 2.49 1.23 0.00; Mo 1.23 0.00 2.49; Mo 0.00 2.49 1.23"}}}, "compared": {"Mo-rich": {"lowest of these sites": {"r²SCAN": "Mo site", "PBEsol": "Mo site", "RPBE": "Mo site", "optB86b-vdW": "Mo site"}, "each route's highest saddle over the guest on its lowest site, eV": {"by Mo vacancies": {"r²SCAN": 6.81, "PBEsol": 6.76, "RPBE": 6.24, "optB86b-vdW": 6.48}}}, "Al-rich": {"lowest of these sites": {"r²SCAN": "Mo site", "PBEsol": "Mo site", "RPBE": "Mo site", "optB86b-vdW": "Mo site"}, "each route's highest saddle over the guest on its lowest site, eV": {"by Mo vacancies": {"r²SCAN": 6.46, "PBEsol": 6.44, "RPBE": 5.93, "optB86b-vdW": 6.18}}}}, "notes_on_the_results": {"doubts": ["The route by Mo vacancies has doubts, which its own record lists."]}, "run_times": ["r²SCAN relaxation of the perfect supercell, in our DFT code (128 atoms): 73 s on 16 vCPUs (AMD EPYC).", "r²SCAN single points at the full cutoff, on the fine mesh with a search for lower electronic states, and on the coarse mesh, in our DFT code, 3 runs (128 atoms): 38 to 44 s each on one H100.", "single points in PBEsol, RPBE, optB86b-vdW, in our DFT code, 3 runs (128 atoms): 12 to 14 s each on one H100.", "relaxations of a reference crystal or molecule in each functional, in our DFT code, 8 runs (1 to 8 atoms): 5 to 21 s each on 8 vCPUs (AMD EPYC).", "a search for single sites' forms with the learned potential PET-MAD-S 1.6, which only proposes structures, 2 runs (128 atoms): 106 to 107 s each on 4 vCPUs (AMD EPYC).", "r²SCAN relaxations of one site, in our DFT code, 2 runs (128 atoms): 331 to 367 s each on 8 vCPUs (AMD EPYC 9755)."]}